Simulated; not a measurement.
{"formula": "Zr2Te3", "space_group": "C2/m", "property": "Bader charges", "method": {"name": "r²SCAN+rVV10, with Bader's analysis of the density", "program": "our DFT code", "known_error": "In our tests on over 100 crystals, our DFT code's and VASP's mean charges of an element differed by 0.01 e in the median, and by about 0.3 e at most, in perchlorates, where our DFT code's match a calculation with all the electrons."}, "notes": ["Sites are numbered by element in the order of the structure's list, and are given only where an element's atoms differ by 0.05 e or more.", "A Bader charge is not an oxidation state: in a salt it's usually smaller, and in an alloy it also counts how the atoms share the space.", "Our own script averages the atoms' charges, and gives any maximum of the density on a bond between two like atoms of a non-metal or metalloid to those atoms.", "Electrons between the atoms, as in an electride, count as an atom's unless the density has a maximum there.", "The values leave out spin–orbit coupling."], "values": {"mean_charges_e": {"Zr": 1.55, "Te": -1.04}, "charges_of_unlike_sites_e": {"Te1": -1.06, "Te2": -1.05, "Te3": -1.0}, "mean_basin_volumes_Å3": {"Zr": 15.9, "Te": 36.4}}, "structure": {"cell": {"a": 15.086, "b": 4.038, "c": 10.991, "beta": 122.64}, "sites": [["Zr", "4i", 0.146, 0, 0.3549], ["Zr", "4i", 0.2484, 0, 0.1443], ["Te", "4i", 0.1011, 0, 0.8301], ["Te", "4i", 0.3679, 0, 0.464], ["Te", "4i", 0.3841, 0, 0.8495]], "relaxed_in": "r²SCAN+rVV10", "starting_structure": "a calculated one from the Alexandria database"}, "ground_state": {"method": "r²SCAN+rVV10", "program": "our DFT code", "energy_above_hull_meV_per_atom": 33, "magnetic_order": "none"}, "notes_on_the_results": {"notes": ["The remaining notes are on the crystal's structure and ground state.", "Another structure of this formula, one from the Materials Project in space group R-3, lies 31 meV per atom below the crystal."]}, "run_times": {"this_property": ["Our DFT code, r²SCAN+rVV10 single point with Bader charges (10 atoms, 375 k-points): 25 s on 16 vCPUs (AMD EPYC)."]}}